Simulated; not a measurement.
{"formula": "Cs2CuCl4", "space_group": "Pnma", "property": "the elastic constants, and the bulk, shear and Young's moduli, in a hybrid", "method": {"name": "small strains in a hybrid, starting from the crystal as relaxed in r²SCAN0", "program": "dft", "run_in": "r²SCAN0", "as_run": ["The DFT code strained the relaxed crystal in r²SCAN0. Its stresses aren't corrected for its coarse k-mesh, since we make no such correction for a magnetic insulator."], "in_general": "The crystal is strained slightly along each independent direction, in the hybrid that relaxed it and its own magnetic order. Each cell's atoms are relaxed on a coarse k-mesh, and r²SCAN's change of stress on a fine one corrects for that, except in a magnetic or correlated insulator, or where a strain nearly closes r²SCAN's gap. The moduli are Hill's means at 0 K. The DFT code relaxes the crystal and each strained cell's atoms, and gives the stresses. Our own scripts combine them and fit the constants."}, "notes": ["The DFT code strained the relaxed crystal in r²SCAN0. Its stresses aren't corrected for its coarse k-mesh, since we make no such correction for a magnetic insulator."], "caution": "Some of these results are doubtful; see the notes after them.", "values": {"bulk_modulus_in_GPa": 14, "shear_modulus_in_GPa": 5, "Young's_modulus_in_GPa": 12}, "structure": {"cell": {"a": 9.812, "b": 7.605, "c": 12.43}, "sites": [["Cs", "4c", 0.0056, 0.25, 0.1735], ["Cs", "4c", 0.1324, 0.25, 0.6018], ["Cu", "4c", 0.2315, 0.25, 0.9178], ["Cl", "4c", 0.0068, 0.25, 0.8795], ["Cl", "4c", 0.3433, 0.25, 0.0759], ["Cl", "8d", 0.2057, 0.0136, 0.3566]], "relaxed_in": "r²SCAN0", "starting_structure": "a measured one from the Crystallography Open Database"}, "notes_on_the_results": {"notes": ["Elastic constants in GPa (atoms relaxed under strains of about 1%, x along a and y in the plane of a and b): C₁₁ = 23.9, C₁₂ = 7.2, C₁₃ = 10.6, C₂₂ = 24.6, C₂₃ = 8.6, C₃₃ = 23.1, C₄₄ = 1.4, C₅₅ = 6.1, C₆₆ = 4.6.", "A polycrystal, by Hill's mean: bulk modulus 13.8 GPa, shear modulus 4.6 GPa, Young's modulus 12.3 GPa, Poisson's ratio 0.35. The crystal is so anisotropic that the mean is only a rough guide, since Reuss's and Voigt's bounds put the shear modulus between 3.7 and 5.4 GPa."]}, "run_times": {"this_calculation": ["r²SCAN0 relaxation in a fixed cell for the elastic constants, 7 runs (28 atoms, 12 k-points, spin-polarised): from 96 s (2 steps) to 5.8 min (5 steps) on 32 vCPUs, summing to 20 min."]}}